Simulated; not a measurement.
{"film": "amorphous Ga–Zn oxide (Ga:Zn = 1:1)", "defect": "one H in an oxygen vacancy", "method": "Plane-wave PAW DFT in VASP 6.6.1, with the potentials In_d, Ga_d_GW, Zn, O and H, at 450 eV, in a periodic amorphous cell of about 72 metal atoms, made self-consistent at the one k-point (¼, ¼, ¼). Each run begins with a rough one in PBEsol, which in a charged cell gives a BRMIX warning, as it starts from neutral atoms. Every run is a single point at a structure that r²SCAN relaxed in our DFT code, in a cell that a learned potential had quenched. A defect's structure is a minimum from a search about one site. It needn't be the lowest there, nor its charge the stable one. The cell has one defect for about 100 O, and a uniform background cancels any charge. Its O are matched to the perfect film's by the least movement, which also names any vacant site, and a distance from the defect is from the nearest of that site and its H. r²SCAN and LAK are meta-GGAs, and HSE06 is a screened hybrid. A shift is a core electron's binding energy, as XPS sees it, less its element's mean in the perfect cell. An initial-state shift has no hole, and is that of the depth of r²SCAN's 1s level, for the metals too. A shift with the hole comes from the cost in total energy of taking an electron from one atom's O 1s, In 3d, Ga 2p or Zn 2p shell and out of the cell, while the valence electrons relax, without spin, and the atoms and the other core electrons are held. That cost less the 1s level's depth is set against its mean over eight O, or two atoms of that metal, drawn at random from the perfect cell, and the difference is added to the initial-state shift. A defect's cell is aligned with the perfect one on the levels of the half of the atoms that lie furthest from the defect. The atoms described are any hydroxyl's O, the nearest metal to any H on metal and, where electrons are trapped, the nearby metal or pair of metals whose spheres gain most s electrons in r²SCAN. Beside an H, those must also match the metals that hold the electrons in our DFT code. If that leaves no O or no metal, the most changed one is added, which is that within 4 Å whose 1s level the defect moves most, up or down. In, Ga and Zn count as bonded to O within 2.65, 2.35 and 2.5 Å, and to H within 2.45, 2.2 and 2.25, and H to O within 1.3.", "film's_making": "The film is modelled by 8 cubic, periodic and stoichiometric cells of 162 atoms, with no surface and no hydrogen of their own. A learned potential cooled each from a melt, at 10 K/ps from 1,900 to 700 K, at no pressure. r²SCAN relaxed the cells to zero pressure, though a cube keeps a shear stress of about 1 GPa, and aged them: it put a vacancy (neutral, and +2) or a proton at each O, or a hydride beside each metal atom, relaxed, undid that and relaxed again, and kept any form that was over 0.04 eV lower with no O–O or metal–metal bond. A wider search can still find lower ones. A sputtered or ALD film isn't made so, and its structure may differ.", "known_errors": "An initial-state shift can have the wrong sign beside a defect: in our first 450 or so defects, r²SCAN's hole added 0.4 to 1.0 eV at a hydroxyl, and took 0.3 to 1.0 eV from a metal with trapped electrons, 0.2 ± 0.1 from a hydride's metal and 0.1 ± 0.2 from an O beside a vacancy. Beside a charged defect that was alone, with no free carriers, the shifts would be roughly 0.2 eV higher for each positive charge and lower for each negative one, which can be 100% of them, and that isn't added. The few drawn atoms leave the zero of the shifts with a hole unsure by about 0.04 eV, or 8% of a shift of 0.5 eV. In five defects' cells, a cutoff of 600 eV or four k-points moved r²SCAN's shifts by at most 0.01 eV, or 2% of their mean size. Between gases, such shifts were within about 5% of those of PySCF with all electrons, though each metal had only two or three gases. No larger cell was tried, and no second code has repeated a film.", "lab_check": "Against hydroxyls' measured O 1s shifts in eight crystalline hydroxides and oxyhydroxides, r²SCAN's were 14% (0.16 eV) off on average, mostly too small, which passes our bar of 25%. LAK's and HSE06's were 12% off. In amorphous InGaZnO₄, ZnGa₂O₄ and ZnAl₂O₄, seven separations of O 1s from a metal's line, less the same in that metal's own oxide, were 92% (0.23 eV) off in r²SCAN, which misses that bar, though the sources themselves scatter by 0.1 to 0.3 eV. The shifts of metal–metal bonds in GaSe and InSe had the right sign and were 33% too small, but are too few for a test. No shift at a vacancy or a hydride was checked.", "series": "XPS shifts: single H atoms in oxygen vacancies in amorphous Ga–Zn oxide (Ga:Zn = 1:1)", "cell": {"name": "cell 6, site 89", "atoms_with_no_defect": "Ga36 Zn36 O90", "side_Å": 12.66, "film's_density_g/cm³": 5.17}, "charge": "+1", "hydrogen_is": "H on metal", "metals_about_the_vacant_site_in_the_perfect_film": "Ga2Zn", "atoms_within_4_Å_of_the_defect_or_described_below,_by_their_numbers_in_this_cell,_xyz_in_Å": "the vacant site: 0.03 -0.44 0.01; H 161: 0.00 0.00 0.00; Ga 13: 0.08 0.59 1.50; Zn 45: -0.03 0.57 -1.85; Ga 6: 0.65 -3.22 0.00; O 147: 1.77 1.45 1.70; O 136: -1.11 -3.06 0.19; O 116: -1.13 1.89 1.84; O 128: 2.90 -0.85 0.14; O 103: 1.88 0.25 -2.19; Zn 37: -2.53 -1.84 0.13; O 135: 0.11 -0.53 3.03; O 92: -1.60 1.69 -1.98; O 157: -2.42 -0.93 1.92; O 100: 1.51 -2.81 -1.52; Ga 15: 2.62 -1.35 -1.61; O 114: 1.47 -2.83 1.67; O 139: -2.71 -1.06 -1.70; O 79: -0.36 -0.60 -3.31; Ga 22: 3.17 0.94 0.58; Ga 12: 0.37 -2.35 3.10; Ga 32: -3.20 0.71 -1.88; Ga 30: -1.71 -1.77 -3.11; Zn 69: -2.73 2.56 0.80", "atoms": [{"line": "O 1s of atom 100", "is": "the most changed O within 4 Å", "neighbours_(and_how_many_O_each_metal_has)": "Ga at 1.79 Å (4 O), Ga at 1.84 Å (4 O), Zn at 2.00 Å (5 O)", "from_the_defect_Å": 3.18, "in_the_perfect_film": "Ga at 1.83 Å (4 O), Ga at 1.84 Å (4 O), Zn at 1.98 Å (4 O)", "moved_from_there_Å": 0.12, "initial-state_shift_in_r²SCAN_eV": 0.43, "of_which_the_change_from_the_perfect_film_eV": 0.27, "shift_with_the_hole_eV": {"r²SCAN": 0.56, "LAK": 0.56, "HSE06": 0.57}}, {"line": "Ga 2p of atom 13", "is": "the nearest metal to an H on metal", "neighbours": "O at 1.81, 1.89 and 1.90 Å; H at 1.62 Å; nearest metal Zn at 3.05 Å", "from_the_defect_Å": 1.62, "in_the_perfect_film": "O at 1.81, 1.83, 1.89 and 1.90 Å; nearest metal Zn at 2.98 Å", "moved_from_there_Å": 0.1, "initial-state_shift_in_r²SCAN_eV": 0.57, "of_which_the_change_from_the_perfect_film_eV": 0.35, "shift_with_the_hole_eV": {"r²SCAN": 0.37, "LAK": 0.4, "HSE06": 0.4}}], "other_atoms_within_4_Å": {"columns": "the atom (and its neighbours), its distance from the defect in Å, its initial-state shift in r²SCAN, and the change in that from the perfect film, in eV", "rows": ["Zn 45 (3 O and 1 H, was 4 O) 1.94 0.94 0.76", "Ga 6 (4 O) 2.85 0.33 0.18", "O 147 (Ga3) 2.85 0.57 0.07", "O 136 (GaZn2) 2.86 -0.48 0.01", "O 116 (GaZn3) 2.87 -0.29 -0.01", "O 128 (Ga2Zn) 2.89 -0.10 0.03", "O 103 (Ga2Zn) 2.90 0.10 0.17", "Zn 37 (4 O) 2.92 -0.36 -0.01", "O 135 (Ga2Zn) 3.02 0.59 0.05", "O 92 (Ga2Zn) 3.06 0.18 0.17", "O 157 (Zn4) 3.14 -0.49 0.09", "Ga 15 (4 O) 3.19 0.08 0.10", "O 114 (Ga2Zn2) 3.24 0.82 -0.24", "O 139 (Ga2Zn) 3.29 0.26 0.05", "O 79 (GaZn2) 3.36 -0.65 0.09", "Ga 22 (4 O) 3.36 0.22 -0.01", "Ga 12 (4 O) 3.65 0.65 -0.04", "Ga 32 (4 O) 3.78 0.07 0.03", "Ga 30 (4 O) 3.82 -0.20 0.02", "Zn 69 (5 O) 3.83 -0.26 -0.03"]}, "initial-state_shifts_in_r²SCAN_of_the_cell's_89_O": {"mean_change_from_the_perfect_film_of_the_12_within_4_Å_eV": 0.06, "greatest_eV": {"here": 0.84, "at_the_same_sites_in_the_perfect_film": 1.06}, "number_over_+0.8_eV": {"here": 2, "at_the_same_sites_in_the_perfect_film": 1}}, "rough_addition_to_the_shifts_beside_the_defect_if_it_were_alone,_with_no_background_or_free_carriers,_as_a_point_charge_in_the_film's_calculated_static_permittivity_eV": 0.24, "mean_seconds_for_one_hole_on_16_vCPUs,_with_the_last_two_starting_from_r²SCAN's_orbitals": {"the start in PBEsol": 276, "r²SCAN": 342, "LAK": 360, "HSE06": 3016}, "run_times": ["r²SCAN ground state, with core levels and field gradients, in VASP, 2 runs (162 atoms): 529 to 621 s each on 16 vCPUs (AMD EPYC).", "single points with a core hole in r²SCAN, then LAK, then HSE06, in VASP, 2 runs (162 atoms): 3,897 to 4,093 s each on 16 vCPUs (AMD EPYC).", "LAK ground state, with core levels and field gradients, in VASP (162 atoms): 621 s on 16 vCPUs (AMD EPYC).", "HSE06 ground state, with core levels and field gradients, in VASP (162 atoms): 3,064 s on 16 vCPUs (AMD EPYC)."]}